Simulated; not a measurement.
{"formula": "Zn2Si2As3P", "space_group": "C2", "property": "elastic stiffness", "method": {"name": "r²SCAN, from the stresses under strains of about 1% with the atoms relaxed, at 0 K", "program": "dft", "known_error": "In our tests of r²SCAN on semiconductors and insulators without moments, the bulk modulus was typically 6% from the measured one (167 crystals), and the shear modulus 4%, mostly too high (57)."}, "notes": ["The constants are the independent ones, in Voigt's notation, with x along a and y in the plane of a and b.", "The first three moduli are a polycrystal's, as Hill's means of Reuss's and Voigt's bounds, and they give the sound speeds and the Debye temperature. The hydrostatic bulk modulus is a single crystal's, in the limit of zero pressure. The minimum conductivity is Cahill's estimate of what vibrations alone would carry in the same solid fully disordered, at high temperature, and isn't the crystal's.", "An elastically stable crystal can still have unstable vibrations.", "The remaining notes are on the crystal's structure and ground state.", "The gap in r²SCAN is typically 20 to 30% too narrow, by our tests."], "structure": {"cell": {"a": 12.109, "b": 5.558, "c": 5.537, "beta": 116.83}, "sites": [["Zn", "4c", 0.1212, 0, 0.8622], ["Si", "4c", 0.1232, 0.514, 0.3786], ["As", "2a", 0, 0.2727, 0], ["As", "4c", 0.2499, 0.7599, 0.2612], ["P", "2b", 0, 0.7401, 0.5]], "relaxed_in": "r²SCAN", "starting_structure": "a calculated one from the Materials Project"}, "values": {"bulk_modulus_GPa": 80.9, "shear_modulus_GPa": 51.3, "young_modulus_GPa": 127, "poisson_ratio": 0.24, "elastically_stable": true, "elastic_constants_GPa": {"C11": 149, "C12": 57.5, "C13": 37.8, "C22": 129, "C23": 55.8, "C33": 149, "C44": 64.2, "C55": 45.4, "C66": 67.0, "C15": -16.2, "C25": 2.1, "C35": 14.5, "C46": 0.9}, "density_g_per_cm3": 4.42, "hydrostatic_bulk_modulus_GPa": 80.9, "bulk_modulus_bounds_GPa": [80.9, 80.9], "shear_modulus_bounds_GPa": [48.9, 53.7], "universal_anisotropy_index": 0.49, "bulk_over_shear_modulus": 1.58, "young_moduli_along_x_y_z_GPa": [114, 94.5, 118], "linear_compressibilities_along_x_y_z_per_TPa": [4.06, 4.15, 4.15], "longitudinal_sound_speed_km_per_s": 5.81, "transverse_sound_speed_km_per_s": 3.41, "mean_sound_speed_km_per_s": 3.78, "debye_temperature_K": 409, "minimum_lattice_thermal_conductivity_W_per_m_K": 0.93}, "ground_state": {"method": "r²SCAN", "program": "dft", "energy_above_hull_meV_per_atom": 4, "magnetic_order": "none"}, "run_times": {"this_property": ["r²SCAN relaxation in a fixed cell for the elastic constants, 8 runs (8 atoms, 135 k-points): from 12 s to 53 s (both of those: 4 steps) on 16 vCPUs, summing to 3.7 min."]}}